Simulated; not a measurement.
{"formula": "Tl3SmBi2S6", "space_group": "C2/m", "property": "effective masses", "method": {"name": "r²SCAN+rVV10 without spin–orbit coupling or phonons, as the bare bands' conductivity masses, averaged over each edge's carriers at 300 K", "program": "Our DFT code and BoltzTraP2 26.3.1", "known_error": "Without spin–orbit coupling, masses in compounds of Tl, Pb, Bi, Po or At can be far off, and in our tests on two lead chalcogenides were about four times the measured ones or more."}, "notes": ["A carrier's mass is the harmonic mean over directions.", "The distance to the next band is the least at one k-point, among the states within 0.1 eV of the edge.", "Spin–orbit coupling on its heavy atoms can change the masses markedly.", "Real 4f levels, which are left out, can lie within the gap, and then take the place of a band edge.", "Coordinates of k are in the reciprocal axes of the conventional cell.", "The remaining notes are on the crystal's structure and ground state.", "Sm is calculated as trivalent, with its 4f electrons held in the core, so their moment and levels are left out. Its PAW file is pslibrary's, regenerated with an added f projector that was set by agreement with VASP.", "Sm's empty 4f level may really lie below the conduction band, and narrow the gap.", "Without spin–orbit coupling, the gap in r²SCAN+rVV10 of a compound of Pb, Bi or Po can be far wider than the real one, as it is in PbTe and Bi₂Te₃.", "With spin–orbit coupling a gap in r²SCAN+rVV10 is usually too narrow, so it needn't be nearer the real one than the gap without.", "The ground state's values with spin–orbit coupling are our DFT code's without it, plus the changes that VASP finds in r²SCAN, since our DFT code can't add it with our PAW files that hold 4f electrons in the core."], "caution": "The crystal's structure or ground state is in some doubt; see the notes after the results.", "structure": {"cell": {"a": 7.092, "b": 12.285, "c": 7.753, "beta": 107.77}, "sites": [["Tl", "2a", 0, 0, 0], ["Tl", "4g", 0, 0.3337, 0], ["Sm", "2d", 0, 0.5, 0.5], ["Bi", "4h", 0, 0.1666, 0.5], ["S", "4i", 0.2383, 0, 0.7084], ["S", "8j", 0.2354, 0.3344, 0.7095]], "relaxed_in": "r²SCAN+rVV10", "starting_structure": "a calculated one from the Alexandria database"}, "values": {"electron_mass_mₑ": 0.27, "electron_masses_by_direction_mₑ": {"at 7° from [10−1]": 0.17, "along b": 0.36, "at 12° from [101]": 0.38}, "electron_density_of_states_mass_mₑ": 0.29, "effective_density_of_conduction_states_at_300_K_per_cm3": 4e+18, "conduction_bottom_at": "zone-boundary point k = (0, 1, 0)", "distance_to_the_next_conduction_band_eV": 0.93, "hole_mass_mₑ": 0.92, "hole_masses_by_direction_mₑ": {"at 6° from c": 0.73, "at 6° from the normal to the bc plane": 0.99, "along b": 1.1}, "hole_density_of_states_mass_mₑ": 0.95, "effective_density_of_valence_states_at_300_K_per_cm3": 2.3e+19, "valence_top_at": "zone-boundary point k = (0, 0, 0.5)", "distance_to_the_next_valence_band_eV": 0.62}, "ground_state": {"method": "r²SCAN+rVV10", "program": "our DFT code", "energy_above_hull_meV_per_atom": 0, "magnetic_order_without_4f_moments": "none"}, "notes_on_the_results": {"notes": ["The remaining notes are on the crystal's structure and ground state.", "The ground state's band edges weren't searched for again with spin–orbit coupling, so its gap with that may be too wide."]}, "run_times": {"this_property": ["Our DFT code, r²SCAN+rVV10 single point with band energies, 6 runs (12 atoms, 30 k-points): from 9 s (bands at 264 k-points) to 28 s (bands at 320 k-points) on 16 vCPUs (Intel Xeon), summing to 95 s.", "BoltzTraP2, band interpolation and Boltzmann transport (12 atoms, 3 bands, 725 irreducible k-points): 27 s on 4 vCPUs (Intel Xeon).", "Together these used 27 vCPU-minutes."]}}